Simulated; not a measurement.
{"formula": "Cs3B6H12S4Br", "space_group": "P6_3mc", "property": "lattice thermal conductivity", "of": {"temperature_K": 600}, "method": {"name": "the phonons' Boltzmann equation with three-phonon, four-phonon and isotope scattering, and wave-like tunnelling between branches, on forces from r²SCAN", "program": "The DFT code, phono3py 4.13 and FourPhonon 1.3, with our own scripts for the force constants", "known_error": "In our tests near 300 K, some in PBEsol, crystals that were too anharmonic for this method or had imaginary modes came out at 0.3 to 4 times the measured value."}, "notes": ["The crystal is taken as perfectly ordered, and any mixing of its elements on one kind of site, as in a solid solution, would usually lower the conductivity, and greatly if their masses differ widely.", "Wavevectors q are in the reciprocal axes of the conventional cell.", "The remaining notes are on the crystal's structure and ground state.", "The gap in r²SCAN is typically 20 to 30% too narrow, by our tests."], "caution": "Some of these results are doubtful; see the notes after them.", "structure": {"cell": {"a": 10.479, "c": 8.735}, "sites": [["Cs", "6c", 0.159, 0.841, 0], ["B", "6c", 0.2349, 0.7651, 0.3727], ["B", "6c", 0.432, 0.568, 0.662], ["H", "6c", 0.4297, 0.5703, 0.8003], ["H", "6c", 0.4939, 0.5061, 0.6113], ["H", "12d", 0.1089, 0.4107, 0.329], ["S", "2b", "1/3", "2/3", 0.2904], ["S", "6c", 0.2311, 0.7689, 0.5925], ["Br", "2a", 0, 0, 0.2528]], "relaxed_in": "r²SCAN", "starting_structure": "a calculated one from the Materials Project"}, "values": {"conductivity_W_per_m_K": null}, "ground_state": {"method": "r²SCAN", "program": "dft", "energy_above_hull_meV_per_atom": 0, "magnetic_order": "none"}, "notes_on_the_results": {"notes": ["The conductivity isn't settled, since the calculation gives its phonons a mean width of 16.5% of their frequencies, counting none as over 100%, which is too wide for the method, whose limit is 8%. That width may be the method's error, since the crystal has stiff bonds, with phonons up to 2530 cm⁻¹, and where such bonds swing, as in a molecular ion, this method can overstate four-phonon scattering. Without four-phonon scattering, whose calculated rates are unsure once they are so high, the mean width would be 2.5%. The fitted force constants give no imaginary phonon.", "The solution itself came to 0.82 W/(m K), as a mean over directions. That and the figures below may be far off, and count as no values. In our tests, crystals that were too anharmonic mostly came out at 0.4 to 0.9 times their measured conductivities, but CuI at 4 times. The force constants were fitted to the forces in 28 randomly displaced supercells, with Born charges found by perturbation theory with r²SCAN.", "By direction, the solution came to 0.80 W/(m K) in the plane of a and b, and 0.85 along c.", "The heat capacity is 1.87 MJ/(m³ K). In displacements as large as classical thermal motion's, the cubic forces are 22% of the harmonic ones. The strongest bonds set that figure, which says little of a loosely held atom. Over all the modes, most of which carry little heat, the phonons' widths are on average 16.5% of their frequencies, and would be 2.5% without four-phonon scattering. Four-phonon collisions make 21% of the scattering of those that carry the heat.", "Half of the heat is carried by phonons below 25 cm⁻¹, and nine tenths below 55, in a spectrum that reaches 2530 and whose widest gap runs from 1146 to 2443. Half is carried by free paths of over 4.8 nm, in modes that hold 0.43% of the heat capacity. Half is carried by phonons that are faster than 1.5 km/s, and half by those that live longer than 2.6 ps. These medians follow whichever modes still carry the heat, so more scattering can raise them.", "By frequency, 28% of the heat is carried below 20 cm⁻¹, and from there, in steps of 10 cm⁻¹, the shares are 28, 22, 8, 5, 2 and 2%, with 5% above 80. By branch, counted from the lowest at each wavevector, the first 6 carry 23, 25, 26, 3, 2 and 2%, and the other 150 together 19%.", "These are the 8 modes with the largest shares of the heat on this mesh of 125 wavevectors, each with its number of equivalent wavevectors, its frequency, speed and lifetime, and their joint share: branch 3 at q = (1/5, 0, 1/5), ×12, 30 cm⁻¹, 2.4 km/s, 2.6 ps, 9.3%; branch 3 at q = (1/5, 0, 0), ×6, 20 cm⁻¹, 2.5 km/s, 3.3 ps, 7.2%; branch 1 at q = (1/5, 0, 1/5), ×12, 18 cm⁻¹, 1.6 km/s, 4.2 ps, 6.3%; branch 2 at q = (1/5, 0, 1/5), ×12, 18 cm⁻¹, 1.5 km/s, 4.4 ps, 6.2%; branch 1 at q = (1/5, 0, 0), ×6, 12 cm⁻¹, 1.6 km/s, 7.5 ps, 6.2%; branch 2 at q = (1/5, 0, 0), ×6, 13 cm⁻¹, 1.7 km/s, 5.6 ps, 5.8%; branch 3 at q = (0, 0, 1/5), ×2, 24 cm⁻¹, 2.9 km/s, 4.6 ps, 5.3%; branch 1 at q = (1/5, 1/5, 1/5), ×12, 23 cm⁻¹, 1.4 km/s, 2.6 ps, 2.4%. The modes nearest Γ also stand for the longer waves that the mesh misses, so their shares, and those of the lowest frequencies, depend on the mesh. The four-phonon rates are sampled at random, so the lifetime and share of a mode that is scattered mostly that way can be far off.", "It would be 6% higher without four-phonon scattering, the same with one isotope of each element, and the same by relaxation times. Tunnelling between modes gives 85% of it, or 0.70 W/(m K), which is left out of the shares of the heat above. Our own correction for the longest sound waves, which phono3py's mesh samples poorly, gives 3% of the conductivity. In grains of 100 nm, whose walls scatter every phonon, it is 0.81 W/(m K), or 99% as much. That includes 0.70 W/(m K) of tunnelling, which was calculated again with the walls' scattering added to the modes' widths. Of the heat in those grains, tunnelling aside, half is carried below 25 cm⁻¹ and nine tenths below 58, and the lowest three branches carry 72%. With tunnelling, the conductivity within such a grain is 0.80 W/(m K) along a, 0.80 along b and 0.84 along c. Tunnelling isn't calculated again for the mean values without four-phonon scattering and with one isotope of each element, but is held at 0.70 W/(m K).", "By the fitted force constants, the lowest optical mode at Γ is 40 cm⁻¹, moving the atoms mostly perpendicular to c, with 100% of its kinetic energy on Cs; and the lowest mode of the waves that double the cell, at M, is 25 cm⁻¹, moving the atoms mostly perpendicular to c, with 70% of its kinetic energy on Cs and 19% on Br. Under 40 cm⁻¹ the fit can be off by tens of cm⁻¹, and can hide a weak instability. A mode can be low because its atoms are heavy, so these shares needn't show which atom is held most loosely.", "At 600 K its phonons are strongly damped. Heat then also shifts their frequencies, which is left out, and can change the value by a third or more. The widths and the four-phonon share may be too high, and the conductivity too low, since the crystal has stiff bonds, with phonons up to 2530 cm⁻¹, and where such bonds swing, as in a molecular ion, this method can overstate four-phonon scattering. Hydrogen's zero-point motion is large, and its effect on the force constants is left out. In our test, r²SCAN gave LiH 1.5 times its measured conductivity, and NaH 3 times a pressed pellet's.", "A separate calculation of its harmonic spectrum, by frozen waves, found no imaginary mode at its own wavevectors."]}, "run_times": {"this_property": ["Drawing of randomly displaced supercells: 3 s on 4 vCPUs (AMD EPYC).", "r²SCAN single point, 32 runs: from 10 s (208 atoms, 1 k-point) to 27 s (260 atoms, 2 k-points) on 16 vCPUs, summing to 9.4 min.", "r²SCAN DFPT permittivity and Born charges with their ground state (52 atoms, 3×3×3 k-mesh, further k-points of its own for the field's response): 35 s on 16 vCPUs (AMD EPYC).", "phono3py and FourPhonon, phonon Boltzmann transport with three-phonon scattering and randomly sampled four-phonon processes, after a fit of force constants to given forces (52 atoms, 125 three-phonon q-points): 8.6 min on 16 vCPUs (AMD EPYC).", "Together these used 4.9 vCPU-hours."]}}